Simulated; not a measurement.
{"formula": "CuZn2Ta2O8", "space_group": "C2/c", "property": "magnetic ground state among collinear orders", "method": {"name": "r²SCAN+U (U = 3 eV on Cu)", "program": "dft", "known_error": "It can choose the wrong order, or give one to a crystal that really has none, and on three antiferromagnets of divalent Cu in our tests, r²SCAN with a U made the strongest coupling 1.3 to 1.9 times the measured one. Its competing phases and elements may have used any of our builds. Put on one zero, their energies agreed within 0.13 meV per atom in nine of ten, but about one magnetic run in fifty ended in another state."}, "notes": ["The moments are spins alone, and a site's is that within a sphere whose radius is about 0.4 of its atom's shortest bond.", "A label such as O1 counts that element's sites, in the structure's order.", "The values with spin–orbit coupling rest on a further run, with no atom moved and the spins started along c. All the others leave it out.", "In our tests on ten oxides and oxychlorides of divalent Cu, the gap in r²SCAN with a U missed measured ones by 0.4 eV on average, and was from 1.0 too narrow to 0.4 too wide."], "caution": "Some of these results are doubtful; see the notes after them.", "values": {"magnetic_order": "ferromagnetic", "kind_of_order_is_decided_in_this_method": false, "net_moment_μB_per_formula_unit": 1.0, "magnetisation_T": 0.08, "site_moments_μB": {"Cu": 0.75, "O1": 0.07}, "with_spin_orbit": {"sizes_of_spin_moments_μB": {"Cu": 0.75}, "net_spin_moment_μB_per_formula_unit": 1.0}, "without_it_on_the_same_k_points": {"sizes_of_spin_moments_μB": {"Cu": 0.75}, "net_spin_moment_μB_per_formula_unit": 1.0}, "list_of_orders": [{"order": "spins opposed in none of the Cu–Cu pairs at 3.09 Å, none at 4.95 Å and all at 9.86 Å", "energy_meV_per_magnetic_atom": 0.0}, {"order": "parallel spins", "energy_meV_per_magnetic_atom": 0}, {"order": "spins opposed in none of the Cu–Cu pairs at 3.09 Å, all at 4.95 Å and half at 9.86 Å", "energy_meV_per_magnetic_atom": 0.0}, {"order": "spins opposed in half of the Cu–Cu pairs at 3.09 Å, half at 4.95 Å and half at 9.86 Å", "energy_meV_per_magnetic_atom": 1.5}, {"order": "spins opposed in all of the Cu–Cu pairs at 3.09 Å, none at 4.95 Å and half at 9.86 Å", "energy_meV_per_magnetic_atom": 3.5}]}, "structure": {"cell": {"a": 19.033, "b": 5.93, "c": 5.162, "beta": 91.86}, "sites": [["Cu", "4e", 0, 0.1437, 0.25], ["Zn", "8f", 0.2207, 0.1533, 0.2392], ["Ta", "8f", 0.1149, 0.3403, 0.73], ["O", "8f", 0.0574, 0.1319, 0.5636], ["O", "8f", 0.0708, 0.3863, 0.0617], ["O", "8f", 0.181, 0.3992, 0.4374], ["O", "8f", 0.1922, 0.1443, 0.8645]], "relaxed_in": "r²SCAN+U (U = 3 eV on Cu)", "starting_structure": "a calculated one from the Materials Project"}, "ground_state": {"method": "r²SCAN+U", "program": "dft", "energy_above_hull_meV_per_atom": 33}, "notes_on_the_results": {"notes": ["By their coarse meshes of k-points, the list's energies can be several meV off.", "The magnetic order is undecided, since the lowest states are too close to rank with confidence. One of them has opposed spins and no net moment, and the values are for another.", "This is the lowest state found from 11 collinear starts. The list's distances and energies, per Cu, are from rougher runs with fewer k-points, on the structure relaxed from parallel spins. With the full k-points, and relaxed only where that promised a gain, the best other state lies within 0.1 meV per Cu of it. The gap depends on the order: in r²SCAN+U and on the same k-points, another state, with opposed spins and no net moment, has a gap that is 0.06 eV wider. In the rougher runs, an opposed order at +1.5 meV per Cu has a gap in r²SCAN+U that is 0.23 eV wider than parallel spins'. The list leaves out further states, from +1.5 up.", "The electrons with a U may settle in several states, and this is the lowest that a search found in this cell."]}}